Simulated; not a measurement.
{"formula": "MnSi(BO3)2", "space_group": "R-3", "property": "altermagnetism and spin splitting", "method": {"name": "r²SCAN+U (U = 1.7 eV on Mn)", "program": "dft", "known_error": "Its classing of a given order agreed with a second analysis for all 137 antiferromagnets in our tests, so it is as sure as the calculated order and structure."}, "notes": ["The remaining notes are on the crystal's structure and ground state.", "In our tests on oxides of divalent Mn or Ni, the gap in r²SCAN with a U was mostly too narrow, by up to 1.8 eV.", "r²SCAN+U can choose the wrong magnetic order, or give one to a crystal that really has none."], "structure": {"cell": {"a": 4.546, "c": 14.534}, "sites": [["Mn", "3a", 0, 0, 0], ["Si", "3b", 0, 0, 0.5], ["B", "6c", 0, 0, 0.2357], ["O", "18f", 0.0106, 0.3901, 0.9053]], "relaxed_in": "r²SCAN+U (U = 1.7 eV on Mn)", "starting_structure": "a calculated one from the Open Quantum Materials Database"}, "values": {"is_altermagnet": false, "largest_spin_moment_within_a_sphere_μB": 4.35}, "ground_state": {"method": "r²SCAN+U", "program": "dft", "energy_above_hull_meV_per_atom": 59, "magnetic_order": "antiferromagnetic"}, "notes_on_the_results": {"notes": ["In the calculated order, spins are opposed in 2/3 of the Mn–Mn pairs at 4.55 Å and in 1/3 at 5.51 Å. The real crystal's pattern can be another.", "It isn't an altermagnet, since a translation takes one spin's atoms to the other's, which makes the two spins' bands the same at every k-point. None of the orders that were searched is one."]}}